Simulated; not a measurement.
{"formula": "Sc2FeGa8", "space_group": "P4/mmm", "property": "relaxed structure and formation energy", "method": {"name": "r²SCAN", "program": "dft", "known_error": "On magnetic metals in our tests, it missed measured formation enthalpies by 0.08 eV per atom and volumes by 2% on average. Its competing phases and elements may have used any of our builds. Put on one zero, their energies agreed within 0.13 meV per atom in nine of ten, but about one magnetic run in fifty ended in another state."}, "notes": ["A learned potential took the relaxation's first steps, and DFT finished it. No distortion of lower symmetry was looked for, except any that an order of spins or orbitals brings, so the crystal may be unstable against one.", "The hull is built from a list of measured and predicted phases of these elements, in the same method. Most of those were relaxed by a learned potential and then loosely by DFT, which in a few left the potential's cell as it was.", "In our tests the cohesive energies of 22 transition metals missed by 0.4 eV per atom on average, and a compound carries its elements' errors in proportion.", "The states at the Fermi level are averaged over about 0.1 eV.", "A label such as Ga1 counts that element's sites, in the structure's order.", "The formation energy is relative to hcp Sc (ferromagnetic in r²SCAN, unlike the real metal; the moments lower that metal by about 40 meV per Sc atom), ferromagnetic bcc Fe and α-Ga.", "Our list of phases has no other structure of this formula, so none was compared.", "r²SCAN puts the magnetic metals Cr, Fe and Co too low in energy beside many of their compounds, so one that has been made can seem unstable, most of all where that element is among its competing phases. In our tests, the formation energies of CoSb, Co₂P, Zr₂Co, HfCo₂, FeGe, FeSi and Cr₃Si lay about 0.1 to 0.2 eV per atom above measured ones, but those of Pt's alloys with Cr or Fe (CrPt₃, FePt, FePt₃ and Fe₃Pt) lay about as far below.", "r²SCAN can give a metal moments that are too large, or that the real one lacks, and can choose the wrong order."], "structure": {"cell": {"a": 4.093, "c": 10.766}, "sites": [["Sc", "2g", 0, 0, 0.3111], ["Fe", "1a", 0, 0, 0], ["Ga", "2e", 0, 0.5, 0.5], ["Ga", "2h", 0.5, 0.5, 0.3085], ["Ga", "4i", 0, 0.5, 0.1232]], "relaxed_in": "r²SCAN", "before_relaxation": {"source": "a calculated one, made by putting other elements into a structure from the Materials Project or the Crystallography Open Database and relaxing it with the learned potential PET-OMat", "space_group": "P4/mmm", "cell": {"a": 4.142, "c": 10.799}, "sites": [["Sc", "2g", 0, 0, 0.3075], ["Fe", "1a", 0, 0, 0], ["Ga", "2e", 0, 0.5, 0.5], ["Ga", "2h", 0.5, 0.5, 0.3097], ["Ga", "4i", 0, 0.5, 0.1206]]}}, "values": {"formation_energy_eV_per_atom": -0.413, "energy_above_hull_meV_per_atom": 3, "cohesive_energy_eV_per_atom": 3.63, "band_gap_eV": 0.0, "states_at_fermi_level_per_eV_per_atom": 0.3, "unenhanced_sommerfeld_coefficient_mJ_per_K2_per_mol_of_atoms": 0.71, "density_g_per_cm3": 6.48, "volume_Å3_per_atom": 16.39, "magnetic_order": "antiferromagnetic", "kind_of_order_is_decided_in_this_method": true, "net_moment_μB_per_formula_unit": 0.0, "dimensions_of_bonding": 3, "is_polar": false, "nearest_neighbours_Å": {"Fe–Ga": 2.44, "Ga–Ga": 2.65, "Sc–Ga": 2.88}, "neighbours": {"Sc": "12 Ga (4 at 2.88 and 8 at 2.89 Å) [cuboctahedron]", "Fe": "8 Ga at 2.44 Å [cube]", "Ga1": "4 Sc at 2.89 Å and 8 Ga (4 at 2.89 and 4 at 2.91 Å) [cuboctahedron]", "Ga2": "8 Ga (4 at 2.86 and 4 at 2.91 Å) and 4 Sc at 2.89 Å [cuboctahedron]", "Ga3": "2 Fe at 2.44 Å, 7 Ga (1 at 2.65, 2 at 2.86 and 4 at 2.89 Å) and 2 Sc at 2.88 Å"}, "shortest_distances_of_other_pairs_Å": {"Sc–Fe": 3.35}, "lowest_mixture_of_other_formulas": [{"formula": "ScFeGa5", "space_group": "P4/mmm", "share_of_atoms": 0.636, "formation_energy_eV_per_atom": -0.361, "structure_is_from": "the Materials Project"}, {"formula": "ScGa3", "space_group": "Pm-3m", "share_of_atoms": 0.364, "formation_energy_eV_per_atom": -0.513, "structure_is_from": "the Materials Project"}], "energy_above_that_mixture_meV_per_atom": 3}, "notes_on_the_results": {"notes": ["The relaxed crystal is itself among the listed phases, one from Alexandria."]}, "run_times": {"relaxation_and_ground_state": ["r²SCAN single point, 4 runs (11 atoms): from 11 s (256 k-points, light settings) to 21 s (256 k-points, spin-polarised, light settings) on 4 vCPUs (AMD EPYC), summing to 62 s.", "r²SCAN single point, 5 runs (spin-polarised): from 14 s to 22 s (both of those: 22 atoms, 128 k-points, light settings) on 16 vCPUs (AMD EPYC), summing to 83 s.", "r²SCAN relaxation, 6 runs: from 11 s (11 atoms, 486 k-points, 4 steps) to 23 s (11 atoms, 486 k-points, spin-polarised, 4 steps) on 16 vCPUs (AMD EPYC), summing to 1.9 min.", "r²SCAN single point with band energies (22 atoms, 243 k-points, bands at 65 k-points, spin-polarised): 42 s on 16 vCPUs (AMD EPYC).", "Together these used 67 vCPU-minutes."]}}